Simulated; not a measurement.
{"formula": "K2SrPaS4", "space_group": "P2/m", "property": "magnetic ordering temperature, exchange couplings and magnons", "method": {"name": "r²SCAN linear response, with a classical Monte Carlo", "program": "The DFT code and UppASD 6.0.2", "known_error": "Our tests had too few crystals with such spins to give its error."}, "notes": ["These values belong to the calculated collinear order, which may well not be the real one, and another order would have others.", "The spins are turned slightly, with all the electrons free to relax, and the energy is mapped on E = −Σ J e·e over pairs of unit vectors, so a positive J favours parallel spins.", "The response is on a k-mesh of 440 points, with 92 empty bands and a smearing of 0.1 eV.", "The Curie–Weiss temperature is much rougher than an ordering temperature, and can have the wrong sign where couplings compete.", "With the same couplings, quantum spins S would have mean-field and Curie–Weiss temperatures (S + 1)/S times as large as these classical ones.", "The remaining notes are on the crystal's structure and ground state.", "Few compounds of Pa have been made, so a missing competing phase is likelier than usual.", "A partly filled 5f shell has several states in r²SCAN, and a calculation can end in one that is up to 0.1 eV per atom above the lowest, with another gap and another ranking of the magnetic orders.", "r²SCAN puts the filled 5f levels of protactinium too high and the empty ones too low, so the real gap may be much wider than r²SCAN's.", "With spin–orbit coupling a gap in r²SCAN+rVV10 is usually too narrow, so it needn't be nearer the real one than the gap without.", "r²SCAN+rVV10 can choose the wrong magnetic order, or give one to a crystal that really has none."], "caution": "Some of these results are doubtful; see the notes after them.", "structure": {"cell": {"a": 7.312, "b": 4.207, "c": 7.636, "beta": 108.35}, "sites": [["K", "1a", 0, 0, 0], ["K", "1e", 0.5, 0.5, 0], ["Sr", "1f", 0, 0.5, 0.5], ["Pa", "1g", 0.5, 0, 0.5], ["S", "2m", 0.2621, 0, 0.7105], ["S", "2n", 0.2824, 0.5, 0.2925]], "relaxed_in": "r²SCAN+rVV10", "starting_structure": "a calculated one from the Alexandria database"}, "values": {"curie_temperature_K": null}, "ground_state": {"method": "r²SCAN+rVV10", "program": "dft", "energy_above_hull_meV_per_atom": 9, "magnetic_order": "ferromagnetic", "kind_of_order_is_decided_in_this_method": false}, "notes_on_the_results": {"notes": ["Because of the f moments of Pa, none of the figures below is given as a value.", "In this calculation it is an insulator. Its spins are Pa 1.00 μB, with what they induce around them. Spin–orbit coupling is left out, and the functional describes the f moments of Pa badly, so what follows may be far from the truth.", "The chief couplings in meV, each with the first atom's number of such neighbours: Pa–Pa −0.11 (2 at 4.21 Å), +0.25 (2 at 7.31 Å), +0.05 (2 at 7.64 Å), −0.04 (2 at 8.41 Å), −0.02 (4 at 8.44 Å).", "All of one atom's couplings add up to: Pa +0.21 meV. The model fades them out between 7 and 14 Å, and each sum is of the faded ones, though the chief couplings are given whole.", "Cooled in UppASD, the model ends in another collinear order, 0.32 meV per spin below this order. That gain is 74.8% of the cooled state's energy. In that state the Pa–Pa pairs at 4.21 Å that are parallel in this order have a mean cosine of −1.00, and the Pa–Pa pairs at 8.44 Å that are parallel in this order have a mean cosine of −1.00.", "In a classical Monte Carlo (UppASD) the cooled state orders at 2.0 K, against 3.3 K in mean field. That state isn't the collinear order that was calculated. Couplings from small turns may not hold so far from the calculated order, so they suggest only that turning some spins would lower it. The Curie–Weiss temperature is +0.82 K for these classical spins.", "In our tests this response put near neighbours' couplings up to about 4 meV too far in favour of the order that it started from. With couplings as weak as these, that can decide whether the order is stable, and raise its temperature and its magnons' energies and speeds.", "The remaining notes are on the crystal's structure and ground state.", "The ground state's moments on protactinium are the spins alone, without the orbital moments that spin–orbit coupling brings. The real moments on protactinium, and their order, may be quite different, or they may vanish.", "The magnetic order is undecided, since the lowest states are too close to rank with confidence.", "The magnetic order is in doubt, since the runs that ranked the orders may have filled the orbitals differently."]}, "run_times": {"this_property": ["r²SCAN single point (8 atoms, 72 k-points, spin-polarised, light settings): 15 s on 4 vCPUs (Intel Xeon).", "r²SCAN single point with exchange couplings (8 atoms, 440 k-points, spin-polarised): 7.0 min on 16 vCPUs (Intel Xeon).", "UppASD, classical Heisenberg Monte Carlo temperature scan with the model's ground state (1 spin and 21 couplings per cell, supercells of some thousands of spins): 29 s on 16 vCPUs (AMD EPYC).", "Together these used 2.0 vCPU-hours."]}}